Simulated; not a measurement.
{"formula": "ZrSnTe", "space_group": "I4/mmm", "property": "band gap", "method": {"name": "HSE06, without phonons or spin–orbit coupling, but for the values that name the coupling", "program": "dft", "known_error": "In our tests HSE06 closed several narrow gaps, of up to 0.3 eV, and an optical one of 0.75 eV. A zero can also be false where the real crystal has a lower symmetry."}, "notes": ["The calculation keeps the crystal's symmetry, so it could miss a gap that needs orbitals or charges to order, or atoms to pair."], "caution": "The crystal's structure or ground state is in some doubt; see the notes after the results.", "values": {"band_gap_eV": 0.0, "band_gap_with_spin_orbit_eV": 0.0}, "structure": {"cell": {"a": 4.105, "c": 17.534}, "sites": [["Zr", "4e", 0, 0, 0.1328], ["Sn", "4c", 0, 0.5, 0], ["Te", "4e", 0, 0, 0.3088]], "relaxed_in": "r²SCAN", "starting_structure": "a calculated one from the Alexandria database"}, "ground_state": {"method": "r²SCAN", "program": "dft", "energy_above_hull_meV_per_atom": 93, "band_gap_eV": 0.0, "band_gap_with_spin_orbit_eV": 0.0, "magnetic_order": "none"}, "notes_on_the_results": {"notes": ["When HSE06 is made self-consistent with spin–orbit coupling, there is still no gap.", "The remaining notes are on the crystal's structure and ground state.", "The crystal lies 93 meV per atom above another structure of this formula, one from the Materials Project in space group P4/nmm."]}, "run_times": {"this_property": ["HSE06 single point with band energies (6 atoms, 147 k-points, bands at 11 k-points): 25 s on 16 vCPUs (AMD EPYC).", "r²SCAN+SOC single point with band energies (6 atoms, 243 k-points, with a search for the band edges over many further k-points): 7 s on 16 vCPUs (AMD EPYC).", "HSE06+SOC single point with band energies (6 atoms, 147 k-points, bands at 5 k-points): 3.5 min on 16 vCPUs (Intel Xeon).", "Together these used 65 vCPU-minutes."]}}